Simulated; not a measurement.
{"reaction": "Ba(Me-amd)2 → Ba(Me-amd) + Me-amd", "what": "Loss of Me-amd from bis(N,N'-dimethylacetamidinato)barium as a radical, in the gas", "ligands": {"Me-amd": "N,N'-dimethylacetamidinato"}, "about": "Each species is calculated as one uncharged molecule in vacuum, in its lowest form found, whatever its form in a real solid, liquid or vapour. Molecules are chosen to fill series, and some have never been made.", "series": ["Loss of Me-amd from M(Me-amd)2 as a radical, in the gas", "Loss of X from BaX2 as a radical, in the gas"], "method": {"program": "The DFT code, in Gaussian basis sets, with all electrons and scalar relativity (X2C).", "structures": "Shapes, conformers and spins were searched with the learned potential OrbMol-v2. The lowest few of each spin were then relaxed in PBE0-D3(BJ), which also gave the harmonic vibrations. That used x2c-TZVPPall on C and H, and the energies' basis on other atoms.", "energies": "Single points on those structures, each with a search for lower electronic states, in x2c-TZVPPall (quadruple zeta from K on) with added diffuse functions, and with no counterpoise correction. Open shells are unrestricted, and so is a singlet where that lowers it. Each species has the spin that is lowest in ωB97M-V, which is the main method. ωB97M(2) is a double hybrid.", "CCSD(T)": "On restricted Hartree–Fock orbitals, in x2c-TZVPPall, plus MP2's change on going to x2c-QZVPPall with added diffuse functions. Hf to Hg instead have cc-pwCVTZ-PP and cc-pwCVQZ-PP, with core potentials. The valence is correlated, with any shells just under it, and the rest is frozen. It isn't extrapolated to a complete basis. Where CCSD(T)'s reference wasn't Hartree–Fock's lowest determinant, both runs of MP2 kept that reference, by maximum overlap. ", "thermal_terms": "An ideal gas at 1 bar, of rigid rotors with PBE0-D3(BJ)'s unscaled harmonic vibrations. The entropy of modes under about 100 cm⁻¹ is damped by Grimme's formula. Only one conformer counts, so entropies and free energies of floppy molecules are rough. All the methods share these terms, and the spin–orbit shift.", "charges_and_bond_orders": "Intrinsic charges and spin populations come from the DFT code's own form of intrinsic atomic orbitals, and bond orders are Wiberg–Mayer indices in similar orbitals.", "spin_orbit_coupling": "Its shift is that of self-consistent two-component PBE0, in a triple-zeta basis with spin–orbit core potentials on heavy atoms. A light degenerate radical has its first-order lowering instead, and a free F, Cl or Br atom has its hydride's shift plus that lowering (an atom's from the DFT code's built-in PBE atom)."}, "check_against_measurements": "This reaction counts as unchecked, as the check had too few cases like it. On 36 measured main-group bond enthalpies (nearly all to H, halogens or alkyls, and none of them to Ga or In), ωB97M-V is off by a mean of 10 kJ/mol (3.1%), and passes the marks that were set beforehand.", "check_of_the_search": "Of 139 random reactions that were searched again, with 2.5 times the effort and other random starts, 0 of 263 species and 2 of 32 saddles came out over 4 kJ/mol lower. The largest fall in a barrier was 41 kJ/mol (13%). The reaction enthalpies moved by a mean of 0.1 kJ/mol (0.04%). That leaves out 1 whose repeat hadn't ended.", "doubts": ["Some of these results are doubtful; see the notes after them."], "products_less_reactants": {"enthalpy_at_298_K_kJ_per_mol": {"ωB97M-V": 381.7, "PBE0-D3(BJ)": 356.8, "r²SCAN-D4": 350.4, "ωB97M(2)": 372.8, "CCSD(T)": 374.2}, "agreement": "The 5 values agree on its sign. They span 31 kJ/mol, or 8% of ωB97M-V's.", "its_parts_kJ_per_mol": {"ωB97M-V electronic energy": 389.4, "spin–orbit shift": 0.1, "PBE0-D3(BJ) zero-point energy": -6.3, "heating to 298 K": -1.5}, "PBE0-D3(BJ)_entropy_at_298_K_J_per_mol_K": 185, "ωB97M-V_Gibbs_energy_at_1_bar_kJ_per_mol": {"298 K": 327, "500 K": 286, "700 K": 246}, "D3(BJ)_dispersion's_part_of_PBE0's_value_kJ_per_mol": 9.4}, "the_broken_bond_in_PBE0-D3(BJ)": {"ligand": "Me-amd", "binds": "by 2 of its 2 possible donor atoms", "distances_Å": {"Ba–N": [2.63, 2.651]}, "sum_of_those_bonds'_orders": 0.31, "ligand's_intrinsic_charge_e": -0.93, "ligand's_Bader_charge_e": -0.81, "electronic_energy_to_part_the_unrelaxed_fragments_kJ_per_mol": 391, "their_relaxation_afterwards_kJ_per_mol": {"the rest": -5, "the ligand": -24}}, "ceilings_on_the_rate": {"method": "A rough ceiling, as no path was searched: the equilibrium constant, times the rate at which the two products would rejoin if every collision of hard spheres 5 Å across did so, and at most kT/h. A barrier to rejoining, a change of spin or the need to line up makes the real rate lower, perhaps by powers of ten. It's the forward rate alone, in the high-pressure limit, so a small molecule at a reactor's pressure can be far slower, and a surface far faster. The rates aren't checked against measurements, and an error of 10 kJ/mol changes one 8-fold at 300 °C. The methods share their entropies, whose error can be tenfold too, and isn't in the spread.", "200 °C": {"log10_of_the_rate_per_s": {"ωB97M-V": -22.5, "PBE0-D3(BJ)": -19.8, "r²SCAN-D4": -19.1, "ωB97M(2)": -21.5, "CCSD(T)": -21.7}, "spread_across_methods_in_powers_of_ten": 3.5, "in_ωB97M-V": {"set_by": "the products' parting", "ΔH_kJ_per_mol": 379, "log10_of_the_prefactor_of_exp(−ΔH/RT)_per_s": 19.4}}, "300 °C": {"log10_of_the_rate_per_s": {"ωB97M-V": -15.1, "PBE0-D3(BJ)": -12.9, "r²SCAN-D4": -12.3, "ωB97M(2)": -14.3, "CCSD(T)": -14.4}, "spread_across_methods_in_powers_of_ten": 2.9, "in_ωB97M-V": {"set_by": "the products' parting", "ΔH_kJ_per_mol": 378, "log10_of_the_prefactor_of_exp(−ΔH/RT)_per_s": 19.4}}, "400 °C": {"log10_of_the_rate_per_s": {"ωB97M-V": -9.9, "PBE0-D3(BJ)": -8.0, "r²SCAN-D4": -7.5, "ωB97M(2)": -9.2, "CCSD(T)": -9.3}, "spread_across_methods_in_powers_of_ten": 2.4, "in_ωB97M-V": {"set_by": "the products' parting", "ΔH_kJ_per_mol": 377, "log10_of_the_prefactor_of_exp(−ΔH/RT)_per_s": 19.3}}}, "species": [{"species": "Ba(Me-amd)2", "name": "bis(N,N'-dimethylacetamidinato)barium", "formula": "C8H18BaN4", "spin": "singlet", "starts_relaxed": {"by the learned potential": 32, "by DFT, until clearly higher": 2}, "in_PBE0-D3(BJ)": {"bonds_to_the_centre": [{"ligand": "Me-amd", "count": 2, "binds": "by 2 of its 2 possible donor atoms", "distances_Å": {"Ba–N": [2.63, 2.651]}, "sum_of_those_bonds'_orders": 0.31, "ligand's_intrinsic_charge_e": -0.93}], "angles_degrees": {"N–Ba–N": [51, 140, 141, 147, 149]}, "centre's_charge_e": {"intrinsic": 1.86, "Bader": 1.63}, "dipole_moment_D": 0.24, "highest_filled_level_eV": -5.09, "orbital_gap_eV": 4.45, "zero_point_energy_kJ_per_mol": 681.5, "entropy_at_298_K_J_per_mol_K": 588, "strongest_harmonic_infrared_bands_[cm⁻¹,km/mol]": [[1214, 266], [1428, 400], [1573, 1063], [2964, 591], [3081, 171]], "atoms_Å": "Ba 0.000 0.000 0.000; C 2.848 2.519 -0.813; N 2.217 1.232 -0.696; C 2.886 0.129 -1.018; C 4.311 0.172 -1.513; N 2.268 -1.041 -0.894; C 2.979 -2.242 -1.238; H 3.149 2.773 -1.839; H 3.738 2.634 -0.178; H 2.142 3.291 -0.498; H 4.384 -0.312 -2.489; H 4.698 1.182 -1.599; H 4.959 -0.391 -0.837; H 2.333 -3.106 -1.067; H 3.886 -2.405 -0.638; H 3.288 -2.285 -2.293; C -3.726 0.345 -1.129; N -2.629 0.198 -0.211; C -2.856 0.154 1.097; C -4.246 0.252 1.674; N -1.814 0.021 1.913; C -2.043 -0.026 3.331; H -4.294 1.277 -0.994; H -3.337 0.366 -2.149; H -4.449 -0.482 -1.089; H -5.015 0.341 0.912; H -4.316 1.116 2.339; H -4.462 -0.628 2.284; H -2.521 0.880 3.732; H -1.086 -0.129 3.847; H -2.664 -0.877 3.649"}}, {"species": "Ba(Me-amd)", "name": "(N,N'-dimethylacetamidinato)barium", "formula": "C4H9BaN2", "spin": "doublet", "⟨S²⟩_in_ωB97M-V": 0.75, "starts_relaxed": {"by the learned potential": 24, "by DFT, until clearly higher": 1}, "in_PBE0-D3(BJ)": {"bonds_to_the_centre": [{"ligand": "Me-amd", "count": 1, "binds": "by 2 of its 2 possible donor atoms", "distances_Å": {"Ba–N": [2.542, 2.546]}, "sum_of_those_bonds'_orders": 0.38, "ligand's_intrinsic_charge_e": -0.96}], "angles_degrees": {"N–Ba–N": [53]}, "centre's_charge_e": {"intrinsic": 0.96, "Bader": 0.79}, "centre's_intrinsic_spin_population": 0.95, "dipole_moment_D": 1.38, "highest_filled_level_eV": -2.89, "orbital_gap_eV": 1.73, "zero_point_energy_kJ_per_mol": 341.1, "entropy_at_298_K_J_per_mol_K": 411, "strongest_harmonic_infrared_bands_[cm⁻¹,km/mol]": [[1231, 115], [1494, 48], [1514, 76], [1574, 196], [2980, 260]], "atoms_Å": "Ba 0.000 0.000 0.000; C 0.784 -0.844 3.624; N 0.914 -0.149 2.372; C 1.807 0.819 2.217; C 2.735 1.256 3.317; N 1.854 1.404 1.026; C 2.797 2.462 0.786; H 1.697 -1.375 3.924; H 0.000 -1.598 3.533; H 0.495 -0.189 4.456; H 2.610 2.323 3.510; H 2.571 0.713 4.243; H 3.773 1.112 3.007; H 3.842 2.151 0.914; H 2.694 2.809 -0.244; H 2.639 3.337 1.432"}}, {"species": "Me-amd", "name": "the neutral radical of the N,N'-dimethylacetamidinato ligand", "formula": "C4H9N2", "smiles": "C[N]C(C)=NC", "spin": "doublet", "⟨S²⟩_in_ωB97M-V": 0.786}], "notes_on_the_results": {"doubts": ["The DFT code warned of Me-amd in CCSD(T) (reference not lowest), so that method's value is less sure."]}, "run_times": ["search over shapes, conformers and spins, with the learned potential OrbMol-v2, 3 runs (15 to 31 atoms): 37 to 207 s each on 4 vCPUs (AMD EPYC, Intel Xeon).", "PBE0-D3(BJ) relaxations and vibrations, in the DFT code (31 atoms): 495 s on 16 vCPUs (AMD EPYC).", "single points in four functionals, with PBE0's charges and bond orders, in the DFT code (31 atoms): 191 s on 16 vCPUs (AMD EPYC).", "PBE0-D3(BJ) relaxations and vibrations, in the DFT code (16 atoms): 347 s on 8 vCPUs (AMD EPYC).", "single points in four functionals, with PBE0's charges and bond orders, in the DFT code (16 atoms): 482 s on 8 vCPUs (AMD EPYC).", "PBE0-D3(BJ) relaxations and vibrations, in the DFT code (15 atoms): 69 s on 4 vCPUs (AMD EPYC).", "single points in four functionals, with PBE0's charges and bond orders, in the DFT code (15 atoms): 68 s on 4 vCPUs (AMD EPYC).", "PBE0 single points without and with spin–orbit coupling, in the DFT code (31 atoms): 26 s on 16 vCPUs (Intel Xeon).", "CCSD(T) in a triple-zeta basis, and MP2 in a quadruple-zeta one, in the DFT code (31 atoms): 64 s on one H200.", "PBE0 single points without and with spin–orbit coupling, in the DFT code (16 atoms): 139 s on 8 vCPUs (AMD EPYC).", "CCSD(T) in a triple-zeta basis, and MP2 in a quadruple-zeta one, in the DFT code, in which at least one calculation stopped for want of memory (16 atoms): 377 s on 16 vCPUs (AMD EPYC).", "CCSD(T) in a triple-zeta basis, and MP2 in a quadruple-zeta one, in the DFT code (16 atoms): 1,389 s on 32 vCPUs (AMD EPYC).", "PBE0 single points without and with spin–orbit coupling, in the DFT code (15 atoms): 29 s on 4 vCPUs (AMD EPYC).", "CCSD(T) in a triple-zeta basis, and MP2 in a quadruple-zeta one, in the DFT code, 2 runs (15 atoms): 464 to 522 s each on 16 vCPUs (AMD EPYC).", "PBE0-D3(BJ) single points of the two unrelaxed fragments, in the DFT code (16 atoms): 30 s on 8 vCPUs (AMD EPYC)."]}